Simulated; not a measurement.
{"formula": "V2RhGa", "space_group": "P4/mmm", "property": "relaxed structure and formation energy", "method": {"name": "r²SCAN", "program": "dft", "known_error": "On magnetic metals in our tests, it missed measured formation enthalpies by 0.08 eV per atom and volumes by 2% on average. Its competing phases and elements may have used any of our builds. Put on one zero, their energies agreed within 0.13 meV per atom in nine of ten, but about one magnetic run in fifty ended in another state."}, "notes": ["A learned potential took the relaxation's first steps, and DFT finished it. No distortion of lower symmetry was looked for, except any that an order of spins or orbitals brings, so the crystal may be unstable against one.", "The hull is built from a list of measured and predicted phases of these elements, in the same method. Most of those were relaxed by a learned potential and then loosely by DFT, which in a few left the potential's cell as it was.", "In our tests the cohesive energies of 22 transition metals missed by 0.4 eV per atom on average, and a compound carries its elements' errors in proportion.", "The states at the Fermi level are averaged over about 0.1 eV.", "The formation energy is relative to bcc V, fcc Rh and α-Ga.", "Our list of phases has no other structure of this formula, so none was compared.", "r²SCAN can give a metal moments that are too large, or that the real one lacks, and can choose the wrong order."], "values": {"formation_energy_eV_per_atom": -0.403, "energy_above_hull_meV_per_atom": 70, "cohesive_energy_eV_per_atom": 4.81, "band_gap_eV": 0.0, "states_at_fermi_level_per_eV_per_atom": 1.12, "unenhanced_sommerfeld_coefficient_mJ_per_K2_per_mol_of_atoms": 2.63, "density_g_per_cm3": 8.32, "volume_Å3_per_atom": 13.7, "magnetic_order": "antiferromagnetic", "kind_of_order_is_decided_in_this_method": true, "net_moment_μB_per_formula_unit": 0.0, "dimensions_of_bonding": 3, "is_polar": false, "nearest_neighbours_Å": {"Rh–Ga": 2.58, "V–V": 2.58}, "neighbours": {"V": "4 V at 2.58 Å, 4 Rh at 2.75 Å and 4 Ga at 2.75 Å [cuboctahedron]", "Rh": "4 Ga at 2.58 Å and 8 V at 2.75 Å [cuboctahedron]", "Ga": "4 Rh at 2.58 Å and 8 V at 2.75 Å [cuboctahedron]"}, "shortest_distances_of_other_pairs_Å": {"Rh–Rh": 3.65, "Ga–Ga": 3.65}, "lowest_mixture_of_other_formulas": [{"formula": "V5RhGa2", "space_group": "P-4m2", "share_of_atoms": 0.667, "formation_energy_eV_per_atom": -0.398, "structure_is_by_analogy": true}, {"formula": "Rh2VGa", "space_group": "I4/mmm", "share_of_atoms": 0.333, "formation_energy_eV_per_atom": -0.622, "structure_is_from": "OQMD"}], "energy_above_that_mixture_meV_per_atom": 70}, "structure": {"cell": {"a": 3.649, "c": 4.117}, "sites": [["V", "2e", 0, 0.5, 0.5], ["Rh", "1a", 0, 0, 0], ["Ga", "1c", 0.5, 0.5, 0]], "relaxed_in": "r²SCAN", "before_relaxation": {"source": "a calculated one from the Alexandria database", "space_group": "P4/mmm", "cell": {"a": 3.653, "c": 4.124}, "sites": [["V", "2e", 0, 0.5, 0.5], ["Rh", "1a", 0, 0, 0], ["Ga", "1c", 0.5, 0.5, 0]]}}, "run_times": {"relaxation_and_ground_state": ["The learned potential PET-OMat, first guess at the structure, which DFT may not use (4 atoms): 11 s on 4 vCPUs (AMD EPYC).", "r²SCAN single point, 11 runs: from 4 s (4 atoms, 810 k-points, light settings) to 34 s (8 atoms, 432 k-points, spin-polarised, light settings) on 4 vCPUs (Intel Xeon), summing to 2.1 min.", "r²SCAN single point (16 atoms, 256 k-points, spin-polarised, light settings): 17 s on 16 vCPUs (Intel Xeon).", "r²SCAN relaxation, 2 runs (4 atoms): 9 s (686 k-points, 5 steps) and 10 s (700 k-points, 6 steps) on 4 vCPUs (Intel Xeon).", "r²SCAN relaxation, 3 runs (4 atoms): from 4 s (3,718 k-points, 5 steps) to 13 s (3,564 k-points, spin-polarised, 6 steps) on 16 vCPUs (AMD EPYC), summing to 22 s.", "r²SCAN single point with band energies (4 atoms, 3,564 k-points, bands at 620 k-points, spin-polarised): 28 s on 16 vCPUs (Intel Xeon).", "Together these used 28 vCPU-minutes."]}}